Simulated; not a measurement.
{"formula": "ZnGeTeO6", "space_group": "P312", "property": "lattice thermal conductivity", "of": {"temperature_K": 600}, "method": {"name": "the phonons' Boltzmann equation with three-phonon, four-phonon and isotope scattering, and wave-like tunnelling between branches, on forces from r²SCAN", "program": "The DFT code, phono3py 4.13 and FourPhonon 1.3, with our own scripts for the force constants", "known_error": "In our test of r²SCAN near 300 K on 44 crystals that are bonded in three dimensions, it lay typically 13% above single crystals' measured values and 50% above polycrystals', and one in ten was off by a factor of 2."}, "notes": ["The crystal is taken as perfectly ordered, and any mixing of its elements on one kind of site, as in a solid solution, would usually lower the conductivity, and greatly if their masses differ widely.", "The conductivity is a mean over directions, for the perfect lattice as it is at 0 K, whether or not that survives to this temperature.", "The force constants were fitted to the forces in 158 randomly displaced supercells, with Born charges found by perturbation theory with r²SCAN.", "The strongest bonds set the cubic forces' share, which says little of a loosely held atom.", "The carriers' medians are weighted by the heat that each mode carries, and that of the free path needn't be the product of the other two. These medians follow whichever modes still carry the heat, so more scattering can raise them.", "Branches are counted from the lowest at each wavevector.", "The phonons' mesh has 1,331 wavevectors, and a listed mode's share of the heat is that of all its equivalent wavevectors together. The modes nearest Γ also stand for the longer waves that the mesh misses, so their shares, and those of the lowest frequencies, depend on the mesh. The four-phonon rates are sampled at random, so the lifetime and share of a mode that is scattered mostly that way can be far off.", "Tunnelling between branches is in the conductivity, and is left out of the shares of the heat and of the medians.", "Wavevectors q are in the reciprocal axes of the conventional cell.", "The values leave out spin–orbit coupling.", "The remaining notes are on the crystal's structure and ground state.", "The gap in r²SCAN is typically 20 to 30% too narrow, by our tests."], "values": {"conductivity_W_per_m_K": 3.7, "conductivity_by_axis_W_per_m_K": {"a": 4.1, "b": 4.1, "c": 2.8}, "isotopically_pure_conductivity_W_per_m_K": 3.7, "conductivity_in_100_nm_grains_W_per_m_K": 3.1, "conductivity_by_axis_within_one_100_nm_grain_W_per_m_K": {"a": 3.5, "b": 3.5, "c": 2.4}, "frequency_below_which_heat_is_carried_in_100_nm_grains_cm-1": {"50%": 95, "90%": 374}, "percent_of_heat_by_the_lowest_three_branches_in_100_nm_grains": 64, "lattice_thermal_diffusivity_mm2_per_s": 1.1, "isochoric_heat_capacity_MJ_per_m3_K": 3.49, "heat_carriers": {"median_free_path_nm": 8.9, "median_speed_km_per_s": 3.3, "median_lifetime_ps": 2.9, "percent_of_heat_capacity_that_carries_half_the_heat": 1.4}, "frequency_below_which_heat_is_carried_cm-1": {"50%": 88, "90%": 353}, "percent_of_heat_by_frequency_cm-1": {"0 to 100": 59, "100 to 200": 19, "200 to 300": 7, "300 to 400": 8, "400 to 500": 2, "500 to 600": 2, "over 600": 3}, "percent_of_heat_by_branch": {"1": 15, "2": 31, "3": 23, "4": 0, "5": 1, "6": 1, "7 to 27": 28}, "modes_that_carry_the_most_heat": [{"branch": 3, "at": "q = (1/11, 0, 0)", "equivalent_wavevectors": 6, "frequency_cm-1": 51, "speed_km_per_s": 7.2, "lifetime_ps": 11, "percent_of_heat": 6.3}, {"branch": 2, "at": "q = (1/11, 0, 0)", "equivalent_wavevectors": 6, "frequency_cm-1": 27, "speed_km_per_s": 3.8, "lifetime_ps": 27, "percent_of_heat": 4.2}, {"branch": 2, "at": "q = (1/11, 0, 1/11)", "equivalent_wavevectors": 12, "frequency_cm-1": 34, "speed_km_per_s": 3.5, "lifetime_ps": 16, "percent_of_heat": 3.7}, {"branch": 3, "at": "q = (1/11, 0, 1/11)", "equivalent_wavevectors": 12, "frequency_cm-1": 59, "speed_km_per_s": 6.4, "lifetime_ps": 4.7, "percent_of_heat": 3.5}, {"branch": 2, "at": "q = (1/11, 0, 2/11)", "equivalent_wavevectors": 12, "frequency_cm-1": 52, "speed_km_per_s": 3.5, "lifetime_ps": 12, "percent_of_heat": 2.1}, {"branch": 3, "at": "q = (1/11, 1/11, 0)", "equivalent_wavevectors": 6, "frequency_cm-1": 88, "speed_km_per_s": 6.9, "lifetime_ps": 5.2, "percent_of_heat": 2.0}, {"branch": 3, "at": "q = (0, 0, 1/11)", "equivalent_wavevectors": 2, "frequency_cm-1": 37, "speed_km_per_s": 5.4, "lifetime_ps": 18, "percent_of_heat": 1.9}, {"branch": 2, "at": "q = (1/11, 1/11, 1/11)", "equivalent_wavevectors": 6, "frequency_cm-1": 52, "speed_km_per_s": 3.5, "lifetime_ps": 17, "percent_of_heat": 1.6}], "heat_capacity_weighted_anharmonic_linewidth_percent_of_frequency": 3.7, "cubic_forces_at_classical_thermal_displacements_percent_of_harmonic": 17, "four_phonon_percent_of_heat_carrying_phonons_scattering": 21, "tunnelling_percent_of_conductivity": 12}, "structure": {"cell": {"a": 4.981, "c": 4.516}, "sites": [["Zn", "1a", 0, 0, 0], ["Ge", "1d", "1/3", "2/3", 0.5], ["Te", "1f", "2/3", "1/3", 0.5], ["O", "6l", 0.0047, 0.3598, 0.7306]], "relaxed_in": "r²SCAN", "starting_structure": "a calculated one, made by putting other elements into a structure from the Materials Project or the Crystallography Open Database and relaxing it with the learned potential PET-OMat"}, "ground_state": {"method": "r²SCAN", "program": "dft", "energy_above_hull_meV_per_atom": 9, "magnetic_order": "none"}, "notes_on_the_results": {"notes": ["The conductivity would be 29% higher without four-phonon scattering, and 1% higher in the relaxation-time approximation.", "Our own correction for the longest sound waves, which phono3py's mesh samples poorly, gives 9% of the conductivity.", "The grains' walls are taken to scatter every phonon. The conductivity in grains includes 0.44 W/(m K) of tunnelling, which was calculated again with the walls' scattering added to the modes' widths. The values by axis within one grain include tunnelling.", "Tunnelling isn't calculated again for the mean values without four-phonon scattering and with one isotope of each element, but is held at 0.44 W/(m K).", "By the fitted force constants, the lowest optical mode at Γ is 138 cm⁻¹, moving the atoms mostly along c, with 79% of its kinetic energy on Zn and 14% on O; and the lowest mode of the waves that double the cell, at A, is 70 cm⁻¹, moving the atoms mostly perpendicular to c, with 44% of its kinetic energy on Te, 30% on O and 25% on Ge. A mode can be low because its atoms are heavy, so these shares needn't show which atom is held most loosely.", "A separate calculation of its harmonic spectrum, by frozen waves, found no imaginary mode at its own wavevectors."]}, "run_times": {"this_property": ["Drawing of randomly displaced supercells: 2 s on 4 vCPUs (AMD EPYC).", "r²SCAN single point, 162 runs: from 6 s (27 atoms, 9 k-points) to 21 s (45 atoms, 12 k-points) on 4 vCPUs (AMD EPYC), summing to 33 min.", "r²SCAN DFPT permittivity and Born charges with their ground state (9 atoms, 150 k-points, further k-points of its own for the field's response): 15 s on 4 vCPUs (AMD EPYC 9R45).", "phono3py and FourPhonon, phonon Boltzmann transport with three-phonon scattering and randomly sampled four-phonon processes, after a fit of force constants to given forces (9 atoms, 1,331 three-phonon q-points): 5.6 min on 16 vCPUs (AMD EPYC).", "Together these used 3.7 vCPU-hours."]}}